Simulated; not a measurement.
{"formula": "Am3O4Br", "space_group": "Cmcm", "property": "effective masses", "method": {"name": "r²SCAN without spin–orbit coupling or phonons, as the bare bands' conductivity masses, averaged over each edge's carriers at 300 K", "program": "The DFT code and BoltzTraP2 26.3.1"}, "notes": ["A carrier's mass is the harmonic mean over directions.", "The distance to the next band is the least at one k-point, among the states within 0.1 eV of the edge.", "A density-of-states mass is that of one band with both spins which would hold as many carriers.", "The moments are held in their order, which a real crystal may have lost at 300 K. Another order, even of nearly the same energy, can halve or double a heavy mass.", "Values are capped at 50 mₑ. A heavier mass is only rough, and the interpolation's noise can make it far too light.", "In reality an actinide's 5f bands are much changed by spin–orbit coupling and by correlation, which are left out, so the figures for any edge that is made of them are only a rough guide.", "Coordinates of k are in the reciprocal axes of the conventional cell.", "The remaining notes are on the crystal's structure and ground state.", "Nearly all the compounds of Am from which the hull is built are copies of like elements' compounds, so a missing competing phase is likelier than usual.", "A partly filled 5f shell has several states in r²SCAN, and a calculation can end in one that is up to 0.1 eV per atom above the lowest, with another gap and another ranking of the magnetic orders. In our tests against measurement, r²SCAN bound trivalent americium too weakly, by about 0.8 eV for each Am atom, and tetravalent by 0.4. So it can make americium divalent where it really isn't.", "The ground state's moments on americium are the spins alone, without the orbital moments that spin–orbit coupling brings. In trivalent americium, the usual kind, the orbital moment cancels the spin, so americium may really have no moment.", "r²SCAN puts the filled 5f levels of americium too high and the empty ones too low, so the real gap may be much wider than r²SCAN's, as it was by 1.5 to 2 eV in our tests of three dioxides.", "The ground state's two gaps alone don't show whether spin–orbit coupling has inverted the bands.", "With spin–orbit coupling a gap in r²SCAN is usually too narrow, unless the bands are inverted, so it needn't be nearer the real one than the gap without.", "r²SCAN can choose the wrong magnetic order, or give one to a crystal that really has none."], "caution": "Some of these results are doubtful; see the notes after them.", "values": {"electron_mass_mₑ": 5.1, "electron_masses_by_direction_mₑ": {"along a": 3.1, "along c": 4.2, "along b": 47}, "electron_density_of_states_mass_mₑ": 3.7, "effective_density_of_conduction_states_at_300_K_per_cm3": 1.8e+20, "conduction_bottom_at": "Γ", "distance_to_the_next_conduction_band_of_its_spin_eV": 0.0, "distance_to_the_conduction_bottom_of_the_other_spin_eV": 1.69, "hole_mass_mₑ": 12, "hole_masses_by_direction_mₑ": {"along a": 5.1, "along b": 24, "along c": "over 50"}, "hole_density_of_states_mass_mₑ": 12, "effective_density_of_valence_states_at_300_K_per_cm3": 1.1e+21, "valence_top_at": "zone-boundary point k = (0.5, 0.5, 0)", "distance_to_the_next_valence_band_of_its_spin_eV": 0.0, "distance_to_the_valence_top_of_the_other_spin_eV": 2.61}, "structure": {"cell": {"a": 4.213, "b": 12.106, "c": 11.848}, "sites": [["Am", "4c", 0, 0.3729, 0.25], ["Am", "8f", 0, 0.3258, 0.5983], ["O", "4c", 0, 0.5651, 0.25], ["O", "4c", 0, 0.8046, 0.25], ["O", "8f", 0, 0.2645, 0.087], ["Br", "4a", 0, 0, 0]], "relaxed_in": "r²SCAN", "starting_structure": "a guess, made by putting other elements into another crystal's structure, with its cell estimated from like compounds, by learned potentials and a fit to DFT's volumes"}, "ground_state": {"method": "r²SCAN", "program": "dft", "energy_above_hull_meV_per_atom": 0, "magnetic_order": "ferromagnetic"}, "notes_on_the_results": {"notes": ["Spin–orbit coupling, which is left out, takes much of r²SCAN's gap, so the real masses may be far from these, and even several times lighter.", "Holes, whose edge lies at the zone-boundary point k = (0.5, 0.5, 0): 5.06 mₑ along a, 24.3 along b and 120 along c, with a harmonic mean of 12.1. Their density-of-states mass, that of one band with both spins which would hold as many carriers as all their valleys do, is 12.2 mₑ. At the edge's own wavevector, the next band of its spin lies 0.01 eV lower. Among the states within 0.1 eV of the edge, that vertical distance falls to zero. The other spin's edge lies about 2.61 eV lower.", "The gap of these bands, 0.33 eV, is well under HSE06's, 2.58, so their edges may be other states than the real ones, or have other shapes."], "on_the_method": {"known_error": "We have no test on magnets or on bands as narrow as its electrons' and holes', whose masses depend strongly on the functional, and whose real carriers often hop as small polarons."}}, "run_times": {"this_property": ["r²SCAN single point with band energies, 5 runs (16 atoms, 180 k-points, spin-polarised): from 53 s (bands at 69 k-points) to 2.0 min (bands at 40 k-points) on 16 vCPUs, summing to 7.6 min.", "BoltzTraP2, band interpolation and Boltzmann transport (16 atoms, 22 bands, 277 irreducible k-points): 10 s on 4 vCPUs (AMD EPYC).", "Together these used 2.0 vCPU-hours."]}}